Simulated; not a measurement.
{"formula": "Hf5Co4Ru", "space_group": "P4/mmm", "property": "Mössbauer parameters", "of": {"nucleus": "99Ru"}, "method": {"name": "r²SCAN", "program": "our DFT code", "known_error": "In our tests its isomer shifts missed 11 measured ones by 0.06 mm/s on average, of a range of 1.9."}, "notes": ["The parameters are for atoms at rest. Velocities are for the γ ray of 89.4 keV. The coupling is eQVzz, for the excited level's tabulated quadrupole moment Q of +231 mb (Stone, IAEA, INDC(NDS)-0833, 2021).", "The hyperfine field rests on the calculated magnetic order, leaves out its orbital and dipolar parts, which can be as large, and isn't given as a value. In our tests on two oxides, with parallel spins, it was 0.9 and 2.9 times the measured one.", "The isomer shift is against Ru metal, from the density at the nucleus by a straight line that is fitted to the measured shifts of 11 sites. Four of those are complex ions, which we calculated in salts of our own choice. We haven't compared this nucleus's calculated couplings with measured ones.", "Spin–orbit coupling is left out, which can move the gradients at and beside Hf. In our tests it moved some heavy elements' by next to nothing, and Bi's in Bi₂Se₃ by over half.", "The gradients are those of the magnetic state, whose order, uneven filling of the orbitals or slight distortion can give a site a gradient or an asymmetry that the structure's symmetry forbids.", "The remaining notes are on the crystal's structure and ground state.", "r²SCAN puts the magnetic metals Cr, Fe and Co too low in energy beside many of their compounds, so one that has been made can seem unstable, most of all where that element is among its competing phases.", "r²SCAN can give a metal moments that are too large, or that the real one lacks, and can choose the wrong order."], "caution": "Some of these results are doubtful; see the notes after them.", "structure": {"cell": {"a": 3.183, "c": 15.916}, "sites": [["Hf", "1a", 0, 0, 0], ["Hf", "2g", 0, 0, 0.1988], ["Hf", "2g", 0, 0, 0.3972], ["Co", "2h", 0.5, 0.5, 0.0988], ["Co", "2h", 0.5, 0.5, 0.2982], ["Ru", "1d", 0.5, 0.5, 0.5]], "relaxed_in": "r²SCAN", "starting_structure": "a calculated one from the Alexandria database"}, "values": {"sites": {"Ru": {"isomer_shift_mm_per_s": -0.02, "quadrupole_coupling_mm_per_s": 0.07, "contact_hyperfine_field_T": null}}}, "ground_state": {"method": "r²SCAN", "program": "our DFT code", "energy_above_hull_meV_per_atom": 8, "magnetic_order": "ferromagnetic"}, "repeats": [{"of": "a Mössbauer calculation", "report": ["Where the record gives no value, any figure that this repeat has for it isn't a value either.", "Mössbauer parameters of ⁹⁹Ru, by VASP in r²SCAN, for the crystal at rest. Every atom is held where it was in our DFT code's calculation of the quadrupole splitting.", "Ru: quadrupole coupling eQVzz +0.06 mm/s, from Vzz = +0.74 along c and η = 0 (a coarser mesh of k-points changes it by 0.02 mm/s).", "Vzz is in 10²¹ V/m², and the coupling is for Q = +231 mb, which is the excited level's.", "Spin–orbit coupling is left out, which can move the gradients at and beside Hf.", "By ABINIT in r²SCAN, with every atom held where it was in our DFT code's calculation, the isomer shift of ⁹⁹Ru is −0.05 mm/s at Ru. ABINIT freezes the core electrons, so it has a straight-line calibration of its own, which misses 11 measured sites by 0.06 mm/s on average.", "ABINIT's shift is for our DFT code's structure, and comes from a line of its own, fitted to nearly the same measured crystals. The number of sites follows from the structure, which the repeat holds, so it isn't checked."]}], "notes_on_the_results": {"notes": ["At Ru, a coarser mesh of k-points changes the quadrupole coupling by 0.02 mm/s.", "So its gradient, in 10²¹ V/m², isn't given as a value: Vzz = +0.90 along c and η = 0.", "At Ru the calculation gives a contact hyperfine field of +2.8 T, counted as positive along the crystal's net spin moment.", "By Löwdin's projections, Ru's d orbitals hold 7.42 electrons, and dxy + dx²−y² − (dxz + dyz)/2 − dz² is +0.01, with z along the axis of Vzz. These counts move charge from anions to cations, so they compare only between sites with like neighbours, and to about 0.03 electron. A positive imbalance makes Vzz more positive, but uneven p orbitals, which aren't counted, often outweigh it."]}, "run_times": {"this_property": ["Our DFT code, r²SCAN single point with electric field gradients, 2 runs (10 atoms, spin-polarised): 41 s (1,176 k-points) and 2.6 min (2,592 k-points) on 16 vCPUs.", "Our DFT code, r²SCAN single point (10 atoms, 512 k-points, spin-polarised): 89 s on 4 vCPUs (AMD EPYC).", "Together these used 59 vCPU-minutes."]}}